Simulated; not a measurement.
{"subject": "Diffusion of one Zr adatom at a B step (with a triangular microfacet) of fcc Co(111)", "series": ["Adatoms at a B step (with a triangular microfacet) of fcc Co(111), in which the adatom changes", "Zr adatoms at a B step (with a triangular microfacet) of metals' close-packed faces, in which the substrate's metal changes"], "substrate": "The cell has Co₉₆ and one adatom, in 10.06 × 11.80 Å at 90°, and is 24.5 Å high. It was cut from the fcc crystal (a = 3.557 Å in RPBE), with close-packed rows along x, and its lowest 48 atoms are held. The slab is the vicinal (3 3 2) face, whose straight steps have no kinks and lie only five or six rows apart. In RPBE the slab's moments of over 0.3 μB are all parallel. The clean slab was relaxed in each semilocal method, also from one random shake, which found nothing lower by over 0.02 eV. No other reconstruction was tried, whatever the real face does.", "method": {"RPBE": "Plane-wave PAW in the DFT code, with a cutoff of 420 eV (the middle of a smooth one), 3 × 3 k-points centred on Γ, Gaussian smearing of 0.15 eV extrapolated to zero, and a dipole correction. Spin is collinear, with a free moment. Each site and saddle is converged to 0.03 eV/Å on DFT's own forces, and each saddle's DFT curvature along its path is negative or nearly zero, unless a doubt says otherwise. Forces had an SCF tolerance of 1e-6 eV an atom, which is looser than the default. Each energy had the default, and the program's search for lower electronic states. In a magnetic slab that search keeps the order of the slab's moments.", "r²SCAN+rVV10": "Converged in the same way at its own lattice constant (-1.5%), with a cutoff of 510 eV. RPBE's points didn't give its barriers, so it had a search of its own, from those paths.", "search": "The learned potential PET-OMat-S v1.0.0, corrected to this case's 109 RPBE points, proposed the structures. From 17 unlike places it found 9 sites and traced 9 paths between sites, and 4 exchanges with one surface atom, of which DFT followed the lowest if it came within about 0.6 eV of the hops. Every energy here is DFT's, but which sites a saddle joins, and the stability of each point in other directions, rest on that corrected potential.", "left_out": "The energies have no zero-point or thermal part, and no spin–orbit coupling. The cell is neutral, and the surface has no defects but those named."}, "known_errors": ["Against 5 measured barriers along steps, r²SCAN+rVV10's median error is 35% (0.27 eV), and against 10 measured Ehrlich–Schwoebel barriers it is 0.15 eV (120% of their mean size), with 0.68 eV the worst. PBEsol's are 39% and 136%, and RPBE's 30% and 98%. Always guessing the median measured value would err by 18% and 0.05 eV (44%), so both miss our marks. It was noticed afterwards that one measured descent probably counts from a trap at the step's brink. Counted so, r²SCAN+rVV10's median error falls to 0.10 eV (85%), which still misses. Real steps have kinks, at which descent can be easier. On flat faces, mostly of metals, r²SCAN+rVV10's barriers have a median error of 26% against 87 measurements, which misses our mark of 20%.", "Against 26 measured adsorption energies of metal atoms, nearly all on metals, r²SCAN+rVV10's median error is 26% (0.53 eV; always guessing the measured median gives 15%), and it binds too strongly in 21. That misses our mark of 10%.", "A harder search from other starts, begun on another potential, was made for 7 random cases of this sort (1 slower one had not ended, and may do worse). It changed none of 27 barriers by over 0.03 eV, and 1 more had a value in only one of the searches. Rearranged structures are only met by chance, and it met one over 0.1 eV below the usual search's lowest in none of those cases.", "In 4 random cases at steps, one more layer with a finer k-mesh and more vacuum changed barriers by a mean of 0.02 eV (4% of their mean size) and at most 0.05 eV, and adsorption energies by a mean of 0.01 eV (1% or less of their mean size) and at most 0.01 eV. It changed one case's Ehrlich–Schwoebel barriers by more, from +0.09 to -0.06 eV by a hop, and from -0.07 to -0.16 by exchange. Wider terraces weren't tried. "], "meanings": "An adsorption energy is from the clean slab and the free atom, and is negative where the atom binds. The terrace's hop runs along the step, between the first and second rows behind the edge's own. A barrier for descending counts from the lowest site at the brink, or from the terrace's if the brink has none. An Ehrlich–Schwoebel barrier is the descent's saddle less that of the terrace's hop. In an exchange the adatom takes the place of an atom of the edge, and pushes it out to the step's foot. Exchange on the terrace and along the foot isn't covered, though on some (100) faces it is the terrace's easier move.", "energies_eV": {"barrier for hopping on the terrace": {"RPBE": 0.188, "r²SCAN+rVV10": 0.13}, "barrier for hopping along the step's foot": {"RPBE": 0.023, "r²SCAN+rVV10": 0.061}, "barrier for descending by a hop": {"RPBE": 0.905, "r²SCAN+rVV10": 1.384}, "Ehrlich–Schwoebel barrier, by a hop": {"RPBE": 0.942, "r²SCAN+rVV10": 1.255}, "barrier for descending by exchange": {"RPBE": 0.385, "r²SCAN+rVV10": 0.737}, "Ehrlich–Schwoebel barrier, by exchange": {"RPBE": 0.421, "r²SCAN+rVV10": 0.607}, "energy at the step's foot, from the terrace": {"RPBE": -0.361, "r²SCAN+rVV10": -0.513}, "adsorption energy at the step's foot": {"RPBE": -6.201, "r²SCAN+rVV10": -6.753}}, "rates_per_second": {"about": "At 25, 100, 250 and 400 °C, for crossing one copy of that saddle from the site that its barrier counts from, by transition-state theory with no tunnelling or recrossing. Every method takes RPBE's prefactors, which treat the adatom alone, on a held slab, as a quantum harmonic oscillator. The prefactors haven't been checked against measurements, and an error of 0.1 eV in a barrier changes a rate 49-fold at 25 °C and 5.6-fold at 400 °C.", "hopping on the terrace": {"prefactor": "2.1e12, 2.1e12, 2.1e12, 2.1e12 (from vibrations of 2.1, 2.1 and 6.2 THz at the site, and 2.1 and 6.2 THz across the saddle)", "note": "The barrier is under 3 kT from 250 °C in r²SCAN+rVV10. The motion is then no longer by separate hops, and the rate is only a scale.", "RPBE": "1.4e9, 6.2e9, 3.3e10, 8.3e10", "r²SCAN+rVV10": "1.4e10, 3.7e10, 1.2e11, 2.3e11"}, "hopping along the step's foot": {"prefactor": "1.3e12, 1.3e12, 1.3e12, 1.3e12 (from vibrations of 1.2, 3.5 and 5.0 THz at the site, and 3.1 and 5.0 THz across the saddle)", "RPBE": "5.5e11, 6.6e11, 8.1e11, 9.0e11", "r²SCAN+rVV10": "1.3e11, 2.0e11, 3.5e11, 4.7e11"}, "descending by a hop": {"prefactor": "1.6e12, 1.6e12, 1.6e12, 1.6e12 (from vibrations of 1.6, 2.4 and 6.1 THz at the site, and 2.6 and 5.8 THz across the saddle)", "RPBE": "8.0e-4, 9.5e-1, 3.0e3, 2.6e5", "r²SCAN+rVV10": "6.4e-12, 3.2e-7, 7.3e-2, 6.9e1"}, "descending by exchange": {"prefactor": "2.1e12, 2.1e12, 2.1e12, 2.1e12 (assumed to be that for hopping on the terrace, so these rates may be tenfold off or more)", "RPBE": "6.6e5, 1.3e7, 4.2e8, 2.8e9", "r²SCAN+rVV10": "7.4e-1, 2.4e2, 1.7e5, 6.5e6"}}, "sites_and_saddles_in_RPBE": {"terrace site": {"nearest_neighbours_A": "2 Co at 2.37, 1 Co at 2.38", "distance_beyond_the_edge's_row_A": -3.59, "height_over_the_edge's_row_A": 1.87, "most_displaced_atom_of_the_slab": "Co, by 0.07 Å", "adatom's_Bader_charge_e": 1.04, "adatom's_Hirshfeld_moment_muB_along_the_top_layer's": -0.8, "change_in_the_work_function_eV": -0.86, "atoms_around_the_adatom_A": "Zr 0.00 0.00 0.00; Co -1.32 -0.39 -1.93; Co 1.32 -0.39 -1.93; Co 0.00 1.83 -1.52; Co 0.00 -2.47 -2.24; Co 2.49 1.74 -1.49; Co -2.49 1.75 -1.49; Co 0.00 0.71 -3.74"}, "saddle on the terrace": {"energy_over_the_terrace_site_eV": 0.188, "nearest_neighbours_A": "1 Co at 2.32, 1 Co at 2.36, 1 Co at 2.51", "distance_beyond_the_edge's_row_A": -3.03, "height_over_the_edge's_row_A": 1.91, "most_displaced_atom_of_the_slab": "Co, by 0.08 Å", "adatom's_Bader_charge_e": 1.03, "adatom's_Hirshfeld_moment_muB_along_the_top_layer's": -0.81, "change_in_the_work_function_eV": -0.89, "adatom's_rough_share_of_the_motion_along_the_path": 0.93, "atoms_around_the_adatom_A": "Zr 0.00 0.00 0.00; Co -0.22 -0.96 -2.10; Co 1.10 1.26 -1.66; Co -1.48 1.22 -1.62; Co 2.30 -0.91 -2.00; Co -2.71 -0.91 -2.01; Co -0.20 3.28 -1.34; Co 1.05 -3.03 -2.41; Co 1.07 0.17 -3.89; Co 3.57 1.22 -1.65; Co -1.46 -3.04 -2.42; Co -1.47 0.18 -3.89"}, "site at the brink": {"energy_over_the_terrace_site_eV": 0.225, "nearest_neighbours_A": "2 Co at 2.34, 1 Co at 2.49", "distance_beyond_the_edge's_row_A": -1.63, "height_over_the_edge's_row_A": 1.88, "most_displaced_atom_of_the_slab": "Co, by 0.09 Å", "adatom's_Bader_charge_e": 1.0, "adatom's_Hirshfeld_moment_muB_along_the_top_layer's": -0.86, "change_in_the_work_function_eV": -0.87, "atoms_around_the_adatom_A": "Zr 0.00 0.00 0.00; Co 1.34 -0.20 -1.90; Co -1.34 -0.20 -1.90; Co 0.00 1.95 -1.55; Co 0.00 -2.28 -2.21; Co 2.49 1.90 -1.54; Co -2.49 1.90 -1.54; Co 0.00 0.93 -3.71; Co 2.52 -2.30 -2.25; Co -2.52 -2.30 -2.25"}, "saddle of the descent by a hop": {"energy_over_the_terrace_site_eV": 1.13, "nearest_neighbours_A": "2 Co at 2.22", "distance_beyond_the_edge's_row_A": 0.65, "height_over_the_edge's_row_A": 1.61, "most_displaced_atom_of_the_slab": "Co, by 0.10 Å", "adatom's_Bader_charge_e": 0.93, "adatom's_Hirshfeld_moment_muB_along_the_top_layer's": -0.75, "change_in_the_work_function_eV": -0.87, "adatom's_rough_share_of_the_motion_along_the_path": 0.95, "atoms_around_the_adatom_A": "Zr 0.00 0.00 0.00; Co -1.36 -0.37 -1.71; Co 1.36 -0.37 -1.71; Co 0.00 -2.42 -1.97; Co 0.00 0.80 -3.41; Co -2.51 -2.49 -2.00; Co 2.51 -2.49 -2.00; Co -3.77 -0.36 -1.67; Co 3.77 -0.36 -1.67"}, "saddle of the descent by exchange": {"energy_over_the_terrace_site_eV": 0.61, "nearest_neighbours_A": "1 Co at 2.41, 1 Co at 2.42, 1 Co at 2.49, 2 Co at 2.78", "distance_beyond_the_edge's_row_A": -0.52, "height_over_the_edge's_row_A": 1.17, "most_displaced_atom_of_the_slab": "Co, by 1.61 Å, with its neighbours 2 Co at 2.36, 1 Co at 2.38, 1 Zr at 2.49 Å", "adatom's_Bader_charge_e": 1.07, "adatom's_Hirshfeld_moment_muB_along_the_top_layer's": -0.66, "change_in_the_work_function_eV": -0.67, "adatom's_rough_share_of_the_motion_along_the_path": 0.51, "atoms_around_the_adatom_A": "Zr 0.00 0.00 0.00; Co -1.32 -1.44 -1.41; Co 1.32 -1.44 -1.41; Co 0.00 2.32 -0.91; Co 2.46 0.78 -1.05; Co -2.46 0.78 -1.05; Co 0.00 -0.29 -3.14; Co -1.27 1.87 -2.84; Co 1.27 1.87 -2.84; Co 0.00 -3.50 -1.76; Co -2.52 -0.27 -3.22; Co 2.52 -0.27 -3.22"}, "site at the step's foot": {"energy_over_the_terrace_site_eV": -0.361, "nearest_neighbours_A": "1 Co at 2.31, 1 Co at 2.38, 2 Co at 2.70", "distance_beyond_the_edge's_row_A": 2.25, "height_over_the_edge's_row_A": 0.04, "most_displaced_atom_of_the_slab": "Co, by 0.15 Å", "adatom's_Bader_charge_e": 1.17, "adatom's_Hirshfeld_moment_muB_along_the_top_layer's": -0.68, "change_in_the_work_function_eV": -0.47, "atoms_around_the_adatom_A": "Zr 0.00 0.00 0.00; Co 0.00 1.21 -1.97; Co 0.00 -2.35 -0.38; Co -1.26 -1.03 -2.15; Co 1.27 -1.03 -2.15; Co -2.50 1.10 -1.82; Co 2.50 1.10 -1.82; Co -2.48 -2.18 -0.40; Co 2.48 -2.18 -0.40; Co -1.26 3.24 -1.49; Co 1.26 3.24 -1.49; Co 0.00 0.00 -4.10; Co 0.00 -3.21 -2.59"}, "saddle along the step's foot": {"energy_over_the_terrace_site_eV": -0.339, "nearest_neighbours_A": "1 Co at 2.33, 1 Co at 2.44, 1 Co at 2.61", "distance_beyond_the_edge's_row_A": 2.31, "height_over_the_edge's_row_A": 0.05, "most_displaced_atom_of_the_slab": "Co, by 0.13 Å", "adatom's_Bader_charge_e": 1.16, "adatom's_Hirshfeld_moment_muB_along_the_top_layer's": -0.7, "change_in_the_work_function_eV": -0.47, "adatom's_rough_share_of_the_motion_along_the_path": 0.93, "atoms_around_the_adatom_A": "Zr 0.00 0.00 0.00; Co 0.50 1.13 -1.97; Co 0.48 -2.35 -0.41; Co -0.79 -1.10 -2.23; Co -2.04 1.03 -1.81; Co 1.72 -1.08 -2.14; Co -2.03 -2.21 -0.43; Co -0.79 3.17 -1.49; Co 2.98 1.04 -1.86; Co 2.95 -2.26 -0.41; Co 1.73 3.18 -1.51; Co -3.30 -1.09 -2.18; Co 0.48 -0.05 -4.12"}}, "clean_surface": {"work_function_eV": {"RPBE": 4.58, "r²SCAN+rVV10": 4.95}, "largest_Hirshfeld_moment_of_an_atom_muB": {"RPBE": 1.91, "r²SCAN+rVV10": 1.96}}, "free_atom": {"moment_muB": {"RPBE": 2.0, "r²SCAN+rVV10": 4.0}, "note": "Each is that method's lowest state, while the real atom has 2 unpaired electrons (by ASE's table)."}, "run_times": ["r²SCAN+rVV10 relaxation of a bulk metal in the DFT code (1 atoms): 13 s on 8 vCPUs (AMD EPYC).", "r²SCAN+rVV10 relaxation of a clean slab (96 atoms): 3,658 s on 16 vCPUs (Intel Xeon).", "RPBE relaxation of a bulk metal in the DFT code (1 atoms): 6 s on 8 vCPUs (AMD EPYC).", "RPBE relaxation of a clean slab, 2 runs (96 atoms): 119 to 541 s each on 16 vCPUs (Intel Xeon).", "search for sites and paths on the learned potential PET-OMat-S v1.0.0 (97 atoms): 382 s on 8 vCPUs (AMD EPYC).", "RPBE single points that steer the search in the DFT code, 9 runs (97 atoms): 23 to 34 s each on one H100.", "search for sites and paths on the learned potential PET-OMat-S v1.0.0, corrected to the DFT points so far, 8 runs (97 atoms): 335 to 715 s each on 8 vCPUs (Intel Xeon).", "RPBE points that settle a minimum, and its search for lower states, in the DFT code, 5 runs (97 atoms): 47 to 88 s each on one H100.", "RPBE points that settle a saddle, and its search for lower states, in the DFT code, 8 runs (97 atoms): 64 to 207 s each on one H100.", "RPBE single point of a clean slab, with the search for lower states, in the DFT code (96 atoms): 394 s on 16 vCPUs (AMD EPYC).", "RPBE states of a free atom in the DFT code (1 atoms): 22 s on 8 vCPUs (AMD EPYC).", "RPBE single points for the adatom's vibrations in the DFT code, 6 runs (97 atoms): 38 to 55 s each on one H100.", "r²SCAN+rVV10 single point of a clean slab, with the search for lower states, in the DFT code (96 atoms): 2,078 s on 16 vCPUs (Intel Xeon).", "r²SCAN+rVV10 states of a free atom in the DFT code (1 atoms): 112 s on 8 vCPUs (AMD EPYC).", "r²SCAN+rVV10 points that settle a minimum, and its search for lower states, in the DFT code, 4 runs (97 atoms): 226 to 564 s each on one H100.", "r²SCAN+rVV10 points that settle a saddle, and its search for lower states, in the DFT code, 7 runs (97 atoms): 203 to 1,000 s each on one H100.", "r²SCAN+rVV10 single points that steer the search in the DFT code, 2 runs (97 atoms): 80 to 150 s each on one H100.", "search for sites and paths on the learned potential PET-OMat-S v1.0.0, corrected to the DFT points so far (97 atoms): 591 s on 16 vCPUs (AMD EPYC)."]}